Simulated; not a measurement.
{"formula": "NpO2Br", "space_group": "P2_1/m", "property": "refractive index and optical absorption", "method": {"name": "r²SCAN+rVV10 by independent particles, moved to HSE06's gap, without excitons, local fields, phonons or spin–orbit coupling", "program": "dft", "known_error": "We have no test on magnets, and in our tests on 54 other crystals with direct gaps over 1.2 eV, it missed the refractive index measured below the gap by 3% on average."}, "notes": ["Spin–orbit coupling, which is left out, splits a partly filled f shell, and may change the gap and this spectrum markedly.", "The onsets share the error of HSE06's gap. We have no test on such magnets, and in our tests on four magnetic dioxides of actinides HSE06 missed the measured gap by 0.3 eV on average.", "The remaining notes are on the crystal's structure and ground state.", "A partly filled 5f shell has several states in r²SCAN, and a calculation can end in one that is up to 0.1 eV per atom above the lowest, with another gap and another ranking of the magnetic orders. An order of the 5f electrons can distort a crystal far more here than it really does: in our tests it strained a cubic one by 3.5%.", "The ground state's moments on neptunium are the spins alone, without the orbital moments that spin–orbit coupling brings. The real moments on neptunium, and their order, may be quite different, or they may vanish.", "r²SCAN puts the filled 5f levels of neptunium too high and the empty ones too low, so the real gap may be much wider than r²SCAN's, as it was by 1.5 to 2 eV in our tests of three dioxides.", "With spin–orbit coupling a gap in r²SCAN+rVV10 is usually too narrow, so it needn't be nearer the real one than the gap without.", "r²SCAN+rVV10 can choose the wrong magnetic order, or give one to a crystal that really has none."], "structure": {"cell": {"a": 4.085, "b": 3.947, "c": 10.267, "beta": 101.03}, "sites": [["Np", "2e", 0.0485, 0.25, 0.1566], ["O", "2e", 0.0005, 0.25, 0.9271], ["O", "2e", 0.5545, 0.25, 0.1582], ["Br", "2e", 0.81, 0.25, 0.629]], "relaxed_in": "r²SCAN+rVV10", "starting_structure": "a guess, made by putting other elements into another crystal's structure, and relaxing or resizing it with learned potentials"}, "values": {"refractive_index_at_long_wavelengths": 2.29, "electronic_permittivity": 5.24, "refractive_index_at_589_nm": 2.48, "refractive_index_at_589_nm_by_polarisation": {"at 24° from a": 2.37, "at 35° from c": 2.44, "along b": 2.62}, "birefringence_at_long_wavelengths": 0.158, "birefringence_at_589_nm": 0.243, "abbe_number": null, "onset_of_direct_absorption_at_1_per_μm_eV": 2.55, "onset_above_band_gap_eV": 0.18, "onset_of_direct_absorption_at_10_per_μm_eV": 3.08, "direct_absorption_at_589_nm_per_μm": 0, "efficiency_of_an_ideal_solar_cell_0.5_μm_thick_by_direct_absorption_percent": 11.3}, "ground_state": {"method": "r²SCAN+rVV10", "program": "dft", "energy_above_hull_meV_per_atom": 60, "magnetic_order": "antiferromagnetic"}, "notes_on_the_results": {"notes": ["Every transition is moved up by 1.35 eV, which makes the least direct gap 2.39 eV, as in HSE06. That is also its band gap, to within 0.02 eV.", "The transition across r²SCAN+rVV10's least direct gap is forbidden or nearly so: its Kane energy 2|p|²/m is under 0.01 eV. No transition at that point up to 3.0 eV higher has a mean Kane energy of 1 eV.", "The polarisations' onsets lie close together: their spread, from where one reaches 1 per μm to where all do, is 0.07 eV.", "Up to 9 eV, the mean ε₂, smoothed by 0.1 eV, has peaks of 5.2 at 3.9 eV, 3.4 at 6.2 eV and 3.6 at 7.7 eV.", "The mean index rises by 0.3077 from 656 to 486 nm, for an Abbe number of 4.8, which doesn't count, since the crystal absorbs at or near those wavelengths.", "Sunlight (AM1.5G) offers 8.0 mA/cm² above the band gap of 2.37 eV, of which a film 500 nm thick on a mirror, with no reflection at its front, absorbs 6.0. With only the radiative loss of a perfect absorber with that gap, a film's efficiency would be 11.3%. That is as uncertain as the absorption near the edge.", "The shift exceeds the gap that it corrects, so the strength of the absorption near the edge is uncertain. Where that absorption is strong, the index is uncertain too, even at long wavelengths. In a magnet one shift for all transitions is crude, and those within an ion's own shell, which colour many such crystals, are missing. Local fields would lower the index and the absorption most for light polarised perpendicular to its layers. In our tests on four layered semiconductors, that index less the one within the layers was 0.2 to 0.6 too high, so a large birefringence may be half the real one, and a small one many times too small or of the wrong sign. With Np, spin–orbit coupling could lower the edge by anything from almost nothing to about 1.2 eV, and no value from this spectrum is corrected for that. If p, d or f levels of Np form a band edge, spin–orbit coupling mixes them, which can brighten a weak or forbidden transition, though not one that parity forbids. r²SCAN+rVV10 misplaces the f levels of Np, so the transitions from or to them are unreliable.", "The remaining notes are on the crystal's structure and ground state.", "The crystal's relaxation began in space group Cmcm with 8 atoms in the primitive cell, and didn't keep that symmetry."]}, "run_times": {"this_property": ["HSE06 single point with band energies, 2 runs (16 atoms, 24 k-points, bands at 9 k-points, spin-polarised): 5.2 to 14 min each on 16 vCPUs.", "PBEsol+U single point, 2 runs (16 atoms, 8 k-points, spin-polarised): 16 to 36 s each on 4 vCPUs (Intel Xeon).", "PBEsol+U search for the lowest filling of the orbitals (16 atoms, 8 k-points, spin-polarised, light settings): 83 s on 4 vCPUs (Intel Xeon).", "r²SCAN+rVV10 single point with independent-particle optics, 2 runs (16 atoms, 147 k-points, spin-polarised): 2.8 min (1 k-point for the optics, 71 empty bands) and 40 min (111 empty bands, k·p interpolation between the k-points) on 16 vCPUs (Intel Xeon).", "Together these used 17 vCPU-hours."]}}